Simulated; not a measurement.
{"formula": "BaPbSe2", "space_group": "Pmm2", "property": "electric field gradients and quadrupole couplings", "method": {"name": "r²SCAN+rVV10", "program": "dft", "known_error": "In our tests on 74 crystals, 83 quadrupole couplings of various elements lay typically 10% from the measured ones, and within 25% four times in five, though small ones can be far off."}, "notes": ["The gradients are for atoms at rest. Vzz is the tensor's principal value of largest size. A coupling is the size of eQVzz/h, for the isotope's tabulated quadrupole moment Q (Stone, IAEA, INDC(NDS)-0833, 2021). A site's number counts its element's sites in the structure's order.", "Spin–orbit coupling is left out, which can move the gradients at and beside Pb. In our tests it moved some heavy elements' by next to nothing, and Bi's in Bi₂Se₃ by over half.", "We haven't compared a gradient at Pb with measurement, so the known error doesn't cover it.", "The remaining notes are on the crystal's structure and ground state.", "Without spin–orbit coupling, the gap in r²SCAN+rVV10 of a compound of Pb, Bi or Po can be far wider than the real one, as it is in PbTe and Bi₂Te₃.", "With spin–orbit coupling a gap in r²SCAN+rVV10 is usually too narrow, so it needn't be nearer the real one than the gap without."], "values": {"sites": {"Ba": {"Vzz_1e21_V_per_m2": -1.27, "asymmetry": 0.26, "Vzz_axis": "along c", "isotope": "137Ba", "quadrupole_coupling_size_MHz": 7.23, "highest_NQR_line_MHz": 3.66}, "Pb": {"Vzz_1e21_V_per_m2": 5.55, "asymmetry": 0.36}, "Se1": {"Vzz_1e21_V_per_m2": -20.3, "asymmetry": 0.23}, "Se2": {"Vzz_1e21_V_per_m2": 19.4, "asymmetry": 0.07}}}, "structure": {"cell": {"a": 4.498, "b": 6.378, "c": 4.591}, "sites": [["Ba", "1a", 0, 0, 0], ["Pb", "1d", 0.5, 0.5, 0.4778], ["Se", "1b", 0, 0.5, 0.0553], ["Se", "1c", 0.5, 0, 0.4985]], "relaxed_in": "r²SCAN+rVV10", "starting_structure": "a calculated one from the Alexandria database"}, "ground_state": {"method": "r²SCAN+rVV10", "program": "dft", "energy_above_hull_meV_per_atom": 25, "magnetic_order": "none"}, "run_times": {"this_property": ["r²SCAN+rVV10 single point with electric field gradients (4 atoms, 280 k-points): 23 s on 4 vCPUs (Intel Xeon)."]}}